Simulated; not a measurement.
{"formula": "SrAg8In4", "space_group": "I4/mmm", "property": "orbital make-up of the electronic states", "method": {"name": "r²SCAN, with Löwdin's projections of the states", "program": "our DFT code", "known_error": "In our tests on 61 crystals, our DFT code and VASP agreed within 0.05 eV on a centre and 1 point on a share nine times in ten, but another choice of orbitals often changes a share by 10 to 60% of itself, and typically moves a centre by 0.1 eV, or by 0.3 for an early metal's d and 0.7 for a metal's p."}, "notes": ["Our DFT code projects the states on free atoms' orbitals, made orthogonal by Löwdin's method, and our own script averages over energy, so counts and shares are approximate.", "A shell's centre is the mean energy of the middle 80% of its filled states, over all its element's atoms, and its marks are the means around their 10% and 90% points. Its count includes its share of the bonds, so a formally empty shell has one too.", "Energies are from the Fermi level, and states are counted down to −12 eV, or −17 for In 5s and In 5p. A shell may have gaps between its marks, so its centre is a mean and needn't be a level. Weight in a distant band can pull a mark far out, and the centre too.", "Densities of states are of both spins, and are converged to about 5%, except beside narrow peaks and in dips. Those at the Fermi level are averaged over about 0.1 eV, so beside a steep edge they take in its tail.", "The rest of the states lies in shells that aren't named, such as most elements' outer s, or in no orbital, as between the atoms. Most metals' empty p shells aren't projected on, so their neighbours' counts and shares take in part of that weight.", "The empty d shell of Sr is projected on for the shares, and not for the counts.", "The d shell of Sr is wide enough to take in part of the neighbours' states, so its weight at the Fermi level can be too high.", "These states are calculated without spin–orbit coupling, which would split In 5p."], "values": {"filled_shells": {"Ag 4d": {"electrons_per_atom": 9.8, "centre_eV": -5.0, "lower_mark_eV": -5.8, "upper_mark_eV": -4.1}, "In 5s": {"electrons_per_atom": 1.2, "centre_eV": -6.25, "lower_mark_eV": -8.7, "upper_mark_eV": -1.5}, "In 5p": {"electrons_per_atom": 2.7, "centre_eV": -3.11, "lower_mark_eV": -6.8, "upper_mark_eV": -0.5}}, "states_at_the_fermi_level_per_eV_per_atom": 0.32, "mean_states_per_eV_per_atom_in_ranges_from_the_fermi_level": {"−1.5 to 0 eV": 0.34, "−0.3 to 0 eV": 0.35, "0 to 0.3 eV": 0.28, "0 to 1.5 eV": 0.29}, "shares_at_the_fermi_level_percent": {"In 5p": 44, "Sr 4d": 15, "Ag 4d": 9, "In 5s": 8, "the rest": 24}, "states_at_the_fermi_level_per_eV_per_atom_of_its_element": {"Sr 4d": 0.61, "Ag 4d": 0.047, "In 5s": 0.086, "In 5p": 0.46}}, "structure": {"cell": {"a": 9.707, "c": 5.76}, "sites": [["Sr", "2a", 0, 0, 0], ["Ag", "8i", 0.3532, 0, 0], ["Ag", "8j", 0.2833, 0.5, 0], ["In", "8f", 0.25, 0.25, 0.25]], "relaxed_in": "r²SCAN", "starting_structure": "a calculated one from the Alexandria database"}, "ground_state": {"method": "r²SCAN", "program": "our DFT code", "energy_above_hull_meV_per_atom": 70, "magnetic_order": "none"}, "notes_on_the_results": {"notes": ["Within 1.5 eV of the Fermi level the density of states, per eV and atom and averaged over about 0.1 eV, is highest (0.37) at +0.80 eV. Within 1.5 eV of the Fermi level it is lowest (0.23) at +1.40 eV."]}, "run_times": {"this_property": ["Our DFT code, r²SCAN single point with density of states, 2 runs (13 atoms, 7×7×7 k-mesh, 13×13×13 k-mesh for the density of states): 70 to 72 s each on 16 vCPUs (Intel Xeon).", "Of these, the runs added for the analysis of the shells (methods run: r²SCAN) used 19 vCPU-minutes.", "Of these, the runs added for the analysis of the Fermi level (methods run: r²SCAN) used 19 vCPU-minutes.", "A calculation may also rest on runs that weren't added for it."]}}